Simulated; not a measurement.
{"formula": "BaZrS3", "space_group": "Pm-3m", "property": "relaxed structure and formation energy", "method": {"name": "r²SCAN+rVV10", "program": "dft"}, "notes": ["A learned potential took the relaxation's first steps, and DFT finished it. No distortion of lower symmetry was looked for, except any that an order of spins or orbitals brings, so the crystal may be unstable against one.", "The hull is built from a list of measured and predicted phases of these elements, in the same method. Most of those were relaxed by a learned potential and then loosely by DFT, which in a few left the potential's cell as it was.", "In our tests the cohesive energies of 22 transition metals missed by 0.4 eV per atom on average, and a compound carries its elements' errors in proportion.", "The formation energy is relative to bcc Ba, ω-Zr (lower in r²SCAN+rVV10 than its usual form) and orthorhombic S₈."], "caution": "Some of these results are doubtful; see the notes after them.", "structure": {"cell": {"a": 5.013}, "sites": [["Ba", "1a", 0, 0, 0], ["Zr", "1b", 0.5, 0.5, 0.5], ["S", "3c", 0, 0.5, 0.5]], "relaxed_in": "r²SCAN+rVV10", "before_relaxation": {"source": "a calculated one from the Alexandria database", "space_group": "Amm2", "cell": {"a": 5.056, "b": 7.153, "c": 7.162}, "sites": [["Ba", "2a", 0, 0, 0], ["Zr", "2b", 0.5, 0, 0.4986], ["S", "2a", 0, 0, 0.4838], ["S", "4e", 0.5, 0.2467, 0.2374]]}}, "values": {"formation_energy_eV_per_atom": -2.126, "energy_above_hull_meV_per_atom": 36, "cohesive_energy_eV_per_atom": 5.61, "band_gap_eV": 0.77, "gap_is_direct": false, "least_direct_gap_eV": 1.19, "density_g_per_cm3": 4.28, "volume_Å3_per_atom": 25.2, "magnetic_order": "none", "dimensions_of_bonding": 3, "is_polar": false, "nearest_neighbours_Å": {"Zr–S": 2.51, "Ba–S": 3.54}, "neighbours": {"Ba": "12 S at 3.54 Å [BaS₁₂ cuboctahedron]", "Zr": "6 S at 2.51 Å [ZrS₆ octahedron]", "S": "2 Zr at 2.51 Å (180° apart) and 4 Ba at 3.54 Å"}, "lowest_mixture_of_other_formulas": [{"formula": "Ba3Zr2S7", "space_group": "P4_2/mnm", "share_of_atoms": 0.8, "formation_energy_eV_per_atom": -2.214, "structure_is_from": "the Materials Project"}, {"formula": "ZrS2", "space_group": "P-3m1", "share_of_atoms": 0.2, "formation_energy_eV_per_atom": -1.796, "structure_is_from": "the Materials Project"}], "energy_above_that_mixture_meV_per_atom": 4}, "measured": ["Measured on BaZrS3 (orthorhombic perovskite, Pnma): band gap 1.96 eV (single crystal, 80 K, photoluminescence).", "Measured on BaZrS3 (Pnma): band gap 1.94 eV (powder).", "Measured on BaZrS3 (distorted perovskite, Pnma): band gap 1.81 eV (ceramic, 300 K, photoluminescence).", "Measured on BaZrS3 (distorted perovskite, Pnma): band gap 1.85 eV (ceramic, optical measurement)."], "notes_on_the_results": {"notes": ["The crystal's relaxation began in space group Amm2 with 5 atoms in the primitive cell, and ended within 0.03 Å of the higher symmetry of space group Pm-3m.", "Through its 12 S, Ba shares faces with 6 Ba and 8 Zr, and corners with 12 Ba. Through its 6 S, Zr shares faces with 8 Ba, and corners with 6 Zr (Zr–S–Zr 180°).", "The crystal lies 36 meV per atom above another structure of this formula, one from the Materials Project in space group Pnma. That structure has a formation energy of −2.162 eV per atom and 24.9 Å³ per atom, and is listed with 20 atoms in its primitive cell. On its own mesh of k-points, that structure's gap is 1.3 eV in r²SCAN+rVV10. The Materials Project or the COD lists a sample in that space group.", "No moments survive from a start with parallel spins.", "The band gap is indirect, from R to Γ. The least direct gap lies at Γ.", "At its size, the gap in r²SCAN+rVV10 is typically 20 to 40% too narrow, by our tests, and can be under half the real one."], "on_the_method": {"known_error": "On compounds with a large volume per atom in our tests, it missed measured formation enthalpies by 0.06 eV per atom and volumes by 1.7% on average. Its competing phases and elements may have used any of our builds. Put on one zero, their energies agreed within 0.13 meV per atom in nine of ten, but about one magnetic run in fifty ended in another state."}}, "run_times": {"relaxation_and_ground_state": ["The learned potential PET-MAD, first guess at the structure, which DFT may not use (5 atoms): 11 s on 4 vCPUs (AMD EPYC).", "r²SCAN+rVV10 single point, 2 runs (5 atoms): 8 s (96 k-points, spin-polarised) and 10 s (288 k-points) on 4 vCPUs (AMD EPYC).", "r²SCAN+rVV10 relaxation (5 atoms, 128 k-points, 8 steps): 17 s on 4 vCPUs (AMD EPYC).", "r²SCAN+rVV10 relaxation (5 atoms, 288 k-points, 4 steps): 9 s on 16 vCPUs (AMD EPYC).", "r²SCAN+rVV10 single point with band energies, 2 runs (5 atoms, 180 k-points): 7 s (bands at 10 k-points) and 10 s (bands at 154 k-points) on 4 vCPUs (AMD EPYC).", "Together these used 6.6 vCPU-minutes."]}}